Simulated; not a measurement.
{"formula": "In2SiF6", "space_group": "Fmmm", "property": "band gap under pressure", "method": {"name": "r²SCAN+rVV10, from cells of slightly less and more volume with the shape and atoms relaxed, at 0 K", "program": "dft", "known_error": "In our tests of r²SCAN on nine mostly stiff crystals without moments, the gap's dE/d ln V was on average 1.0 eV from the measured one and its dE/dP 7 meV per GPa, though a soft crystal's error per GPa can be many times that."}, "notes": ["Its molecules, chains or layers are only weakly bound to one another, so the modulus, and any slope per GPa, is rough.", "The remaining notes are on the crystal's structure and ground state.", "The gap of a halide in r²SCAN+rVV10 is typically 25 to 35% too narrow, by our tests."], "structure": {"cell": {"a": 6.041, "b": 7.084, "c": 13.273}, "sites": [["In", "8i", 0, 0, 0.3417], ["Si", "4a", 0, 0, 0], ["F", "8g", 0.2837, 0, 0], ["F", "16m", 0, 0.1666, 0.0906]], "relaxed_in": "r²SCAN+rVV10", "starting_structure": "a guess, made by putting other elements into another crystal's structure, and relaxing or resizing it with learned potentials"}, "values": {"gap_slope_with_pressure_meV_per_GPa": -522, "gap_slope_with_log_volume_eV": 9.51, "least_direct_gap_slope_with_log_volume_eV": 7.46, "hydrostatic_bulk_modulus_GPa": 18.2}, "ground_state": {"method": "r²SCAN+rVV10", "program": "dft", "energy_above_hull_meV_per_atom": 0, "band_gap_eV": 2.51, "magnetic_order": "none"}, "notes_on_the_results": {"notes": ["With 2% less and more volume (steps of 0.02 in ln V), and the shape and atoms relaxed, the pressure changes by +0.40 and −0.33 GPa, which is a bulk modulus of 18.2 GPa. Each 1% of volume changes a by 0.24%, b by 0.16% and c by 0.60%.", "The r²SCAN+rVV10 gap changes by −194 meV when squeezed and by +186 meV when stretched, so dE/d ln V is 9.51 eV and dE/dP is −522.0 meV per GPa.", "The least direct gap changes by −153 meV when squeezed and by +145 meV when stretched, so its dE/d ln V is 7.46 eV and its dE/dP is −409.1 meV per GPa.", "The remaining notes are on the crystal's structure and ground state.", "The crystal's relaxation began in space group C2/m with 9 atoms in the primitive cell, and ended within 0.03 Å of the higher symmetry of space group Fmmm."]}, "run_times": {"this_property": ["r²SCAN+rVV10 relaxation in a fixed cell, 9 runs (9 atoms, 300 k-points): from 10 s (1 step) to 18 s (5 steps) on 16 vCPUs (AMD EPYC), summing to 2.0 min.", "r²SCAN+rVV10 single point with band energies, 3 runs (9 atoms): from 10 s (75 k-points, bands at 46 k-points) to 13 s (72 k-points, bands at 74 k-points) on 4 vCPUs (AMD EPYC), summing to 34 s.", "Together these used 35 vCPU-minutes."]}}